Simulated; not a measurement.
{"formula": "Hg2ZnS3", "space_group": "P3m1", "property": "surface energy and band edges", "of": {"face": "(1 0 -1 0)", "terminations": ["half a plane of ZnS, with HgS at 1.17 Å beneath it as cut", "half a plane of ZnS, with HgS at 1.17 Å beneath it as cut"]}, "method": {"name": "r²SCAN on a slab", "program": "dft"}, "notes": ["The cut leaves half of one plane on each side, and a face that ends in a whole plane can have very different values.", "The cut breaks 6.1 Hg–S (2.54 to 2.55 Å) and 3.7 Zn–S (2.43 Å) bonds per nm², for the two new faces together.", "The slab's two sides end in the same planes, but their atoms may lie differently, so its energy and stress are their means, and any pair of numbers has one for each.", "The slab is bare and stoichiometric. A learned potential (PET-OMat) chose its cut.", "The values leave out spin–orbit coupling."], "caution": "Some of these results are doubtful; see the notes after them.", "structure": {"cell": {"a": 4.041, "c": 10.07}, "sites": [["Hg", "1a", 0, 0, 0], ["Hg", "1b", "1/3", "2/3", 0.3522], ["Zn", "1c", "2/3", "1/3", 0.67], ["S", "1a", 0, 0, 0.2503], ["S", "1b", "1/3", "2/3", 0.6041], ["S", "1c", "2/3", "1/3", 0.9]], "relaxed_in": "r²SCAN", "starting_structure": "a calculated one from the Alexandria database", "slab": {"atoms": 72, "thickness_A": 21.0, "surface_cell": {"a": 8.08, "b": 10.07, "gamma": 90.0}}}, "values": {"mean_surface_energy_J_per_m2": null, "ionisation_energy_eV": null, "electron_affinity_eV": null}, "ground_state": {"method": "r²SCAN", "program": "dft", "energy_above_hull_meV_per_atom": 55, "magnetic_order": "none"}, "notes_on_the_results": {"notes": ["As cut, the slab has an electric field inside, from a polar cut or from charge that passes between its sides, and it wasn't relaxed. Another termination of this face needn't have one. Such a field tilts a slab's levels, and makes its energy depend on its thickness. So its figures are unreliable, and none is given as a value.", "The remaining notes are on the crystal's structure and ground state.", "In r²SCAN, a gap as narrow as this crystal's is often half the real one, or less."], "on_the_method": {"known_error": "None applies, since it gives no value."}}, "run_times": {"this_property": ["The learned potential PET-OMat, first guess at the structure, which DFT may not use (6 atoms): 10 s on 4 vCPUs (AMD EPYC).", "The learned potential PET-OMat, screening and relaxations of candidate slabs, 5 runs (at most 128 atoms): from 56 s (1 face) to 5.0 min (14 faces) on 16 vCPUs, summing to 9.9 min.", "r²SCAN relaxation in a fixed cell, 2 runs (12 k-points, cell with vacuum, 6 steps): 39 s (36 atoms) and 67 s (54 atoms) on 16 vCPUs (AMD EPYC).", "r²SCAN single point, 21 runs: from 27 s (36 atoms, 21 k-points, cell with vacuum) to 5.5 min (108 atoms, 20 k-points, cell with vacuum) on 16 vCPUs (AMD EPYC), summing to 32 min.", "r²SCAN single point, 9 runs: from 15 s (6 atoms, 238 k-points) to 71 s (6 atoms, 1,596 k-points) on 4 vCPUs, summing to 4.5 min.", "r²SCAN single point with band energies (54 atoms, 15 k-points, bands at 17 k-points, cell with vacuum): 1.7 min on 16 vCPUs (AMD EPYC).", "r²SCAN single point with band energies (6 atoms, 144 k-points, bands at 1 k-point): 5 s on 4 vCPUs (AMD EPYC).", "HSE06 single point with band energies (6 atoms, 144 k-points, bands at 1 k-point): 17 s on 16 vCPUs (AMD EPYC).", "HSE06 single point (36 atoms, 6 k-points, cell with vacuum): 88 s on 16 vCPUs (AMD EPYC).", "Together these used 13 vCPU-hours.", "These runs were for 9 cuts of its faces together."]}}